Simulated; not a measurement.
{"formula": "LaNi3B", "space_group": "Imma", "property": "Bader charges", "method": {"name": "r²SCAN, with Bader's analysis of the density", "program": "our DFT code", "known_error": "In our tests on over 100 crystals, our DFT code's and VASP's mean charges of an element differed by 0.01 e in the median, and by about 0.3 e at most, in perchlorates, where our DFT code's match a calculation with all the electrons."}, "notes": ["A Bader charge is not an oxidation state: in a salt it's usually smaller, and in an alloy it also counts how the atoms share the space.", "Our own script averages the atoms' charges, and gives any maximum of the density on a bond between two like atoms of a non-metal or metalloid to those atoms.", "Electrons between the atoms, as in an electride, count as an atom's unless the density has a maximum there."], "values": {"mean_charges_e": {"La": 1.47, "Ni": -0.35, "B": -0.42}, "mean_basin_volumes_Å3": {"La": 20.9, "Ni": 14.0, "B": 8.8}}, "structure": {"cell": {"a": 4.911, "b": 7.1, "c": 8.221}, "sites": [["La", "4e", 0, 0.25, 0.4257], ["Ni", "4a", 0, 0, 0], ["Ni", "8g", 0.25, 0.575, 0.25], ["B", "4e", 0, 0.25, 0.8691]], "relaxed_in": "r²SCAN", "starting_structure": "a calculated one from the Materials Project"}, "ground_state": {"method": "r²SCAN", "program": "our DFT code", "energy_above_hull_meV_per_atom": 0, "magnetic_order": "none"}, "run_times": {"this_property": ["Our DFT code, r²SCAN single point with Bader charges (10 atoms, 600 k-points): 43 s on 4 vCPUs (AMD EPYC)."]}}